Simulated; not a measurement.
{"step": "SiF3I* → SiF3* + I*", "face": "hexagonal MoSi₂(10-11)", "about": "Part of a network of reactions for the thermal atomic layer deposition of MoSi2 on itself. The slab was cut from the crystal at rev-vdW-DF2's lattice (a = 4.612, c = 6.600 Å), and is 6.8 Å thick, with its lowest 45% of atoms held and Si outermost. In rev-vdW-DF2 it had the lowest surface energy, by only 0.7%, of 24 endings of 6 low-index faces that aren't polar, each in its smallest cell, at chemical potentials midway between those of the film's equilibria with its two neighbouring solids. In rev-vdW-DF2's tests of this slab with Cl, CO and an adatom, a finer k-mesh than the energies' moved an energy of adsorption by up to 0.02 eV (1.5%), a wider cell (where the site was the same) by 0.02 eV (1.3%), and more held layers by 0.03 eV (2.0%), where the percentages are of those energies' mean size. The solid MoSi2 of a cycle's reactions is the usual form, against which this one's static energy is +0.028 eV an atom in rev-vdW-DF2. The film is taken to be this form of the crystal, though it may grow in another, or be amorphous.", "method": "Plane-wave PAW DFT in our DFT code. rev-vdW-DF2 made the structures and vibrations, from starts that learned potentials proposed, and r²SCAN+rVV10, optB88-vdW and RPBE are single points on those structures. optB88-vdW is close kin to rev-vdW-DF2, so their agreement shows little, and RPBE has no dispersion, so it binds large fragments too weakly. A star marks what is adsorbed. Each fragment is alone in its cell on a clean face, where a film that grows is crowded and rough. Energies are electronic, with no zero-point energy unless they say so. The slab is Mo18Si42, with its lowest 27 atoms held, in a cell of 1.07 nm² by 25 Å, with a dipole correction. Its k-mesh is 2×2 shifted for structures and 3×3 for energies, which are extrapolated from a Gaussian smearing of 0.2 eV. Each energy had a search for lower electronic states. rev-vdW-DF2's also tested for a magnet, and the other methods have spin only where it found one. Wavenumbers are with the slab held still, so by the reduced mass the stretch of a bond to one of its atoms is too low, by up to about half where that atom is much the lighter. Reactants and products are each at their lowest found, and apart, from runs that aren't among those timed here. For a metal complex that any cycle doses, a whole silane, H2, O2, O3 and N2O, that is only among the forms in which it lands from the gas. Free molecules and solids were relaxed in rev-vdW-DF2 too, in cells and meshes of their own, and each method has one cutoff for them and the slab. Atoms count as bonded within 1.22 times the sum of their covalent radii plus 0.1 Å, and hollows of different stacking aren't told apart.", "search": "The learned potential PET-MAD began 18 scans and 40 guesses with the bonds half made, and refined the lowest, which it also tried at 24 other places. Another learned potential climbed from 32 copies of the lowest tops. DFT tried 4 of the lowest paths, and a lower one may exist. Moves between sites and conformers are taken to be faster than the step. One calculator jumped between all these structures, which is the likely cause of any warning on its trajectory's energy.", "known_errors": ["Against 15 barriers of small molecules on Ru, Rh, Ir and NiAl, derived from measurements (three are those of functionals that match molecular beams, one of them RPBE), the mean absolute error was 0.41 eV (46% of the mean size) in rev-vdW-DF2, 0.50 (55%) in r²SCAN+rVV10, 0.35 (39%) in optB88-vdW and 0.16 (18%) in RPBE. On average rev-vdW-DF2 put the 7 from the gas 0.56 eV (77%) too low, the 5 splittings on the surface 0.29 eV (31%) too low and the 3 recombinations 0.28 eV (22%) too high. In rev-vdW-DF2, 29 differences between them of over 0.2 eV (0.87 on average) were 58% off, and 86% had the right sign. So rev-vdW-DF2 missed our pass mark (0.2 eV and 25%, with differences under 50% off and 85% right in sign). RPBE met it. Trends between faces are barely tested. No measured case had a halogen, a precursor or a large ligand, or was on Mo or a silicide.", "A random 162 steps were searched again on PET-MAD alone, about three times as hard and from another seed. In rev-vdW-DF2 its top was over 0.1 eV lower (about 14% of a typical barrier) in 24, and that much higher in 11. Only 10 of the lower ones were converged saddles that lead to the products, and those were at most 0.5 eV lower.", "As a test of the program alone, VASP made r²SCAN+rVV10 single points on the same structures for 1099 steps of smaller fragments without spin. Its barriers differed from our DFT code's by a mean 0.004 eV (0.6% of their mean size), and by at most 0.03."], "outcome": "The top is a saddle that was converged on DFT's forces, with a negative curvature along its mode. DFT relaxations from its two sides gave the structures before and after it. Those could stop at 0.05 eV/Å, so either may be a shelf and no true minimum.", "top_above_the_reactants_eV": {"rev-vdW-DF2": 0.38, "r²SCAN+rVV10": 0.42, "optB88-vdW": 0.42, "RPBE": 0.58, "range": "0.20 eV, 44% of their mean size (0.04 eV without RPBE)"}, "top_above_the_free_molecule_eV": {"rev-vdW-DF2": 0.02, "r²SCAN+rVV10": 0.04, "optB88-vdW": -0.03, "RPBE": 0.74, "range": "0.77 eV, 371% of their mean size (0.07 eV without RPBE)", "signs": "too near zero to tell"}, "reaction_energy_eV": {"rev-vdW-DF2": -1.21, "r²SCAN+rVV10": -1.33, "optB88-vdW": -1.12, "RPBE": -0.64, "range": "0.69 eV, 64% of their mean size (0.21 eV without RPBE)", "signs": "agree"}, "rates": {"about": "By transition-state theory, at kT/h over the highest in free energy of the top and the two sides, with no tunnelling, diffusion or count of equivalent paths. Where two fragments meet, a constant is per site, and is to be multiplied by both coverages. The adsorbate's atoms vibrate harmonically on a rigid slab, with imaginary modes and those under 50 cm⁻¹ raised to that, which understates the entropy of what is loosely bound.", "°C": [200, 300, 400], "forward": {"rev-vdW-DF2_zero_point_change_to_the_top_eV": -0.02, "rev-vdW-DF2_prefactor_over_the_top_at_300_°C_per_s": "1.2e+12", "log10_rate_constant_per_s": {"rev-vdW-DF2": [8.2, 8.9, 9.4], "r²SCAN+rVV10": [7.8, 8.5, 9.1], "optB88-vdW": [7.8, 8.6, 9.1], "RPBE": [6.1, 7.1, 7.9], "range": [2.1, 1.8, 1.5], "range_without_RPBE": [0.4, 0.4, 0.3]}}, "backward": {"rev-vdW-DF2_zero_point_change_to_the_top_eV": 0.0, "rev-vdW-DF2_prefactor_over_the_top_at_300_°C_per_s": "3.8e+12", "log10_rate_constant_per_s": {"rev-vdW-DF2": [-4.3, -1.4, 0.7], "r²SCAN+rVV10": [-6.1, -2.8, -0.5], "optB88-vdW": [-3.8, -0.9, 1.1], "RPBE": [-0.5, 1.8, 3.4], "range": [5.6, 4.6, 3.9], "range_without_RPBE": [2.3, 1.9, 1.6]}}, "from_the_gas": {"about": "Of an ideal gas that is trapped at every collision, and then either leaves or takes this step, on 15 sites a nm².", "collisions_per_site_and_s_at_10_Pa": [5500.0, 5000.0, 4600.0], "log10_chance_per_collision": {"rev-vdW-DF2": [-4.8, -4.6, -4.4], "r²SCAN+rVV10": [-5.0, -4.7, -4.5], "optB88-vdW": [-4.3, -4.1, -4.0], "RPBE": [-12.4, -10.9, -9.7], "range": [8.1, 6.8, 5.7], "range_without_RPBE": [0.7, 0.6, 0.5]}}}, "in_rev-vdW-DF2": {"apart": {"SiF3I*": "no bond to the slab", "SiF3*": "Si to 1 Mo", "I*": "I to 1 Mo and 1 Si"}, "along_the_path": {"before": {"eV_against_the_top_on_the_structures_mesh": -0.38, "parting_Si2–I5_Å": 2.41, "bonded": "no bond to the slab"}, "top": {"eV_against_the_top_on_the_structures_mesh": 0.0, "parting_Si2–I5_Å": 2.57, "bonded": "Si to 1 Si; I to 1 Si"}, "after": {"eV_against_the_top_on_the_structures_mesh": -0.93, "parting_Si2–I5_Å": 3.79, "bonded": "Si to 1 Si; I to 1 Si"}}, "at_the_top": {"bonds_to_the_slab_Å": {"Si2–Si(s)": [2.81], "I5–Si(s)": [2.91]}, "own_bonds_Å": {"F1–Si2": 1.6, "Si2–F3": 1.61, "Si2–F4": 1.6, "Si2–I5": 2.57}, "bader_charge_e": -0.13, "bader_charges_e": {"F1": -0.86, "Si2": 2.74, "F3": -0.84, "F4": -0.86, "I5": -0.31}, "work_function_eV": {"clean": 5.07, "with_it": 5.48}, "largest_move_of_a_slab_atom_Å": 0.12, "wavenumbers_cm-1": "71i 17 23 33 69 82 125 161 191 252 344 406 756 840 913", "structure_Å": "F1 0.00 0.00 2.61; Si2 0.92 1.30 2.79; F3 0.74 1.53 4.37; F4 2.50 1.07 2.71; I5 0.02 3.66 2.33; Si(s) 0.91 1.13 -0.01; Si(s) -0.23 3.50 -0.56"}}, "notes": ["SiF3I* is taken as it lands from the gas, with no full bond from its Si to the slab. A form with one may be much lower, and may be the one in which it lands on another face.", "In RPBE the reactant lies above the free molecule at this structure, so that method's rates here mean little."], "notes_on_the_results": {"doubts": ["I* moves an atom of the slab by 0.85 Å, so it doesn't simply lie on the face as that was cut."]}, "run_times": ["a search for a fragment's poses with the learned potential PET-MAD (65 atoms): 553 s on 16 vCPUs (Intel Xeon).", "a search for a step's saddles with the learned potential PET-MAD (65 atoms): 1,093 s on 16 vCPUs (AMD EPYC).", "rev-vdW-DF2 search for a saddle and its ends in our DFT code, with the learned potential PET-MAD choosing the steps, 2 runs (65 atoms): 219 to 668 s each on 16 vCPUs (AMD EPYC).", "rev-vdW-DF2 relaxation of a slab in our DFT code (60 atoms): 35 s on 16 vCPUs (Intel Xeon).", "rev-vdW-DF2 single point on a slab in our DFT code, with a search for lower electronic states, 3 runs (60 to 65 atoms): 21 to 199 s each on 16 vCPUs (AMD EPYC, Intel Xeon).", "r²SCAN+rVV10 single point on a slab in our DFT code, with a search for lower electronic states, 2 runs (60 to 65 atoms): 94 to 97 s each on 16 vCPUs (Intel Xeon).", "optB88-vdW single point on a slab in our DFT code, with a search for lower electronic states, 2 runs (60 to 65 atoms): 38 to 59 s each on 16 vCPUs (Intel Xeon).", "RPBE single point on a slab in our DFT code, with a search for lower electronic states, 2 runs (60 to 65 atoms): 30 to 33 s each on 16 vCPUs (Intel Xeon).", "searches for saddles and their ends with a learned potential, and not DFT (65 atoms): 29 s on one shared H100.", "rev-vdW-DF2 force constants of an adsorbate by finite differences in our DFT code (65 atoms): 327 s on 16 vCPUs (AMD EPYC)."]}